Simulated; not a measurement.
{"title": "On MnCl₂(10-14), one Mn atom takes 2 CO", "sort": "ligand addition", "process": "A model of a step in thermal atomic layer etching. Materials and reagents are varied systematically, so this pair needn't be a known or workable etch.", "surface": "MnCl₂(10-14). The reacting atom is one of the top Mn atoms, chosen for its low coordination. It starts with 5 Cl as neighbours, of which no Cl is terminal.", "notation": "Each energy is that of its equation's right side less the left, so it's negative where energy is released. What isn't in square brackets is a gas.", "series": [{"series": "On chlorides, heavier halides and chlorinated surfaces, a metal atom takes 2 CO", "what_changes": "the surface", "here": "MnCl₂(10-14)"}, {"series": "On the (10-14) face of a dichloride of the CdCl₂ type, a metal atom takes 2 CO", "what_changes": "the compound", "here": "MnCl₂"}, {"series": "On MnCl₂(10-14), one Mn atom takes 2 of a neutral base", "what_changes": "the ligand", "here": "CO"}, {"series": "On MnCl₂(10-14), one Mn atom takes one CO after another", "what_changes": "their number", "here": 2}], "method": {"slab": "The slab was cut from the crystal, at r²SCAN+rVV10's lattice, as a stoichiometric and nonpolar one whose ending the learned potential PET-MAD chose. Both its sides were relaxed in r²SCAN+rVV10 before its lowest atoms were held. Its ions start in high spin, all parallel. The searches for lower electronic states keep that order, and no Hubbard U is used. For this record DFT relaxed all but the 18 held atoms of the slab's 72 (Mn₂₄Cl₄₈), in a periodic cell of 13.15 by 13.15 Å at 66° (1.58 nm²) that is 27.5 Å high.", "dft": "Plane-wave PAW DFT in our DFT code, with a cutoff of 570 eV (around which the plane waves fade out), the Γ point alone, Gaussian smearing of 0.02 eV and a dipole correction. Each gas is one molecule in a box, at the same cutoff. Structures were converged on r²SCAN+rVV10's own forces, to 0.03 eV/Å unless a doubt says otherwise, by our optimiser, in which a learned potential only chooses the next point. Each energy is then a single point with a search for lower electronic states, magnetic ones included. The values in HSE06-D3(BJ), rev-vdW-DF2, RPBE and ωB97M-V are such single points on r²SCAN+rVV10's structures, and not those methods' own minima or saddles. RPBE has no dispersion term, so can put a state that dispersion binds, as it does a large adsorbed molecule, far too high.", "search": "Each changed surface was searched with the potential PET-MAD-S 1.6, learned from r²SCAN without spin, with D3(BJ) added, in 144 to 480 relaxations from random starts, short hot dynamics, ligands placed anew and hops of anions. That potential was shown Mg in place of Mn. The lowest forms were then annealed and ranked again by a second learned potential, for further starts. Only forms in which every ligand is whole and bonded to the reacting atom, and no other metal atom has moved by over 1.6 Å, were counted. Those counts include a deeper search, from new starts and with more moves of anions, for the surface with 2 CO on its Mn atom and the surface without its Mn atom and 2 Cl. The vacancy was also searched without the limit on moves, which gained 0.1 eV at most. Molecules' shapes and spins were searched with the learned potential OrbMol-v2. DFT relaxed the lowest one or few of each, and its own lowest is given. A lower form may exist.", "crystal": "The bulk crystal is MnCl₂ in the space group R-3m, relaxed in r²SCAN+rVV10, with a 7×7×7 mesh of k-points. It starts as a ferromagnet, and its largest moment in μB ends at 4.6 in HSE06-D3(BJ), 4.6 in RPBE, 4.5 in rev-vdW-DF2, 4.6 in r²SCAN+rVV10 and 4.6 in ωB97M-V."}, "known_errors": ["This sort of step hasn't been checked against measurements on surfaces.", "A search with twice the effort and another seed led DFT to a form of one of the changed surfaces over 0.1 eV lower in 11 of 46 repeated cases (by up to 1.33 eV). Those repeats were made without any deeper search. On halides, slabs with 1.5 to 2.1 times the atoms changed 12 cases' energies by 0.076 eV on average (2.1% of their mean size), and by at most 0.22. VASP, on the same structures and where it found the same total moments, changed 26 cases' energies by 0.035 eV on average (1.3% of their mean size), and by at most 0.18. A finer k-mesh changed 24 cases' energies by 0.007 eV on average (0.2% of their mean size), and by at most 0.08.", "With two or more ligands on the atom, one search alone can miss a far lower form. ", "Molecules and crystals passed our check of the changes between like cases, against measured or tabulated enthalpies, which include the vibrations that these energies lack. r²SCAN+rVV10's mean errors, with their shares of the enthalpies' mean size, were 0.17 eV (5%) for 19 sublimations of halides, 0.10 eV (9%) for 13 gaseous dimers and adducts, 0.31 eV (33%) for 9 gas reactions that each exchange two to four F for Cl (half of it from InF₃ alone) and 0.33 eV (35%) for 4 reactions that form gaseous acetylacetonates. In the first two groups its values mostly lie above the enthalpies. On r²SCAN+rVV10's structures the four shares were 4, 8, 50 and 52% in HSE06-D3(BJ); 11, 10, 39 and 46% in rev-vdW-DF2; 43, 42, 41 and 53% in RPBE; 4, 5, 35 and 24% in ωB97M-V.", "Energies are electronic ones, extrapolated to no smearing, with no zero-point, thermal or entropy terms and no spin–orbit coupling. They hold for this slab and coverage, and the slab's size wasn't varied for this case.", "These are differences between minima. No barrier was calculated, nor any decomposition of the ligands, and each gas is the one written molecule, though some would condense or form larger ones."], "values": [{"quantity": "energy to take up the last ligand", "definition": "[the surface with 1 CO on its Mn atom] + CO → [the surface with 2 CO on its Mn atom]", "eV": {"r²SCAN+rVV10": 0.22, "HSE06-D3(BJ)": 0.35, "rev-vdW-DF2": 0.22, "RPBE": 0.57, "ωB97M-V": 0.41}, "agreement": "The 4 methods with dispersion agree on the sign, and span 0.19 eV, or 86% of r²SCAN+rVV10's value. RPBE, without dispersion, has the same sign as r²SCAN+rVV10."}, {"quantity": "energy for the atom to leave with its ligands", "definition": "[the surface with 2 CO on its Mn atom] → [the surface without its Mn atom and 2 Cl] + MnCl₂(CO)₂", "eV": {"r²SCAN+rVV10": 2.12, "HSE06-D3(BJ)": 2.37, "rev-vdW-DF2": 1.57, "RPBE": 0.07, "ωB97M-V": 2.47}, "agreement": "The 4 methods with dispersion agree on the sign, and span 0.90 eV, or 42% of r²SCAN+rVV10's value. RPBE, without dispersion, has the same sign as r²SCAN+rVV10."}, {"quantity": "energy for the atom to leave as its plain halide", "definition": "[the starting surface] → [the surface without its Mn atom and 2 Cl] + MnCl₂", "eV": {"r²SCAN+rVV10": 2.81, "HSE06-D3(BJ)": 3.01, "rev-vdW-DF2": 2.31, "RPBE": 1.07, "ωB97M-V": 3.09}, "agreement": "The 4 methods with dispersion agree on the sign, and span 0.78 eV, or 28% of r²SCAN+rVV10's value. RPBE, without dispersion, has the same sign as r²SCAN+rVV10."}, {"quantity": "energy of the whole removal from this site", "definition": "[the starting surface] + 2 CO → [the surface without its Mn atom and 2 Cl] + MnCl₂(CO)₂", "eV": {"r²SCAN+rVV10": 1.91, "HSE06-D3(BJ)": 2.35, "rev-vdW-DF2": 1.42, "RPBE": 0.55, "ωB97M-V": 2.52}, "agreement": "The 4 methods with dispersion agree on the sign, and span 1.10 eV, or 58% of r²SCAN+rVV10's value. RPBE, without dispersion, has the same sign as r²SCAN+rVV10."}, {"quantity": "energy of the whole removal from the bulk crystal", "definition": "[one Mn atom's share of the bulk crystal] + 2 CO → MnCl₂(CO)₂", "eV": {"r²SCAN+rVV10": 1.39, "HSE06-D3(BJ)": 1.74, "rev-vdW-DF2": 1.01, "RPBE": 0.35, "ωB97M-V": 1.9}, "agreement": "The 4 methods with dispersion agree on the sign, and span 0.89 eV, or 64% of r²SCAN+rVV10's value. RPBE, without dispersion, has the same sign as r²SCAN+rVV10."}], "notes": ["In the search for the surface with 2 CO on its Mn atom, the learned potential met a form 0.63 eV below its own lowest, in which a ligand was no longer bonded to the reacting atom, and which DFT didn't calculate. That form was passed over, so the state may be metastable.", "With 2 CO, 1 of the surface's own Cl has gone to a new site, and that state's energy includes this, on which the methods can differ much.", "For MnCl₂(CO)₂, a form whose total moment is 2 μB smaller lies only 0.04 eV higher in r²SCAN+rVV10. The other methods didn't calculate it.", "In r²SCAN+rVV10 the last CO's uptake costs energy. Only forms that hold it on this Mn atom were counted, so that state may be a forced one, whose energy includes the cost of opening the site, or a lower form was missed. The bonds that tie the atom to the surface fall from 5 to 4."], "states": {"about": "All of these are r²SCAN+rVV10's, unless a key names another method. An atom's number is its place in the cell, and a bonded neighbour is any atom within about 1.3 times the sum of the covalent radii. Atoms' moments are Hirshfeld's. A slab's gap and edges are those of the whole thin slab at its k-points, surface states and underside included, so they aren't the material's own. Where a molecule has no bound empty level, its LUMO is a state of its box. The dipole is the whole cell's, and is positive where its positive end is on top. Numbers differ from state to state. Positions are those of the reacting atom, its ligands and their bonded neighbours, or of the atoms around a vacancy, with the vacuum along +z.", "each": [{"state": "the starting surface", "formula": "Mn₂₄Cl₄₈", "bonded_neighbours_Å": {"Mn10": "Cl62 2.41, Cl61 2.41, Cl28 2.46, Cl59 2.59, Cl60 2.59"}, "bonds_that_tie_it_to_the_surface_Å": {"Mn10": [2.41, 2.41, 2.46, 2.59, 2.59]}, "bader_charges_e": {"Mn10": 1.41}, "moments_muB": {"cell": 120.0, "Mn10": 4.63, "sizes on the other Mn": "4.61 to 4.63"}, "gap_eV": {"r²SCAN+rVV10": 2.5, "HSE06-D3(BJ)": 4.2}, "band_edges_from_the_vacuum_eV": {"r²SCAN+rVV10": {"highest_filled": -6.2, "lowest_empty": -3.71}, "HSE06-D3(BJ)": {"highest_filled": -7.09, "lowest_empty": -2.89}}, "dipole_e_Å": 0.0, "positions_Å": "Mn10 12.88 0.41 13.81; Cl28 13.06 0.14 11.37; Cl59 15.41 -0.12 13.95; Cl60 12.34 -2.12 13.95; Cl61 13.61 2.65 14.31; Cl62 10.54 0.65 14.31"}, {"state": "the surface with 1 CO on its Mn atom", "formula": "Mn₂₄COCl₄₈", "bonded_neighbours_Å": {"Mn10": "C73 2.32, Cl61 2.44, Cl62 2.44, Cl28 2.51, Cl59 2.65, Cl60 2.65"}, "bonds_that_tie_it_to_the_surface_Å": {"Mn10": [2.44, 2.44, 2.51, 2.65, 2.65]}, "ligands'_bonds_to_metal_atoms_Å": ["CO: C73–Mn10 2.32"], "rise_from_its_starting_place_Å": 0.17, "bader_charges_e": {"Mn10": 1.43, "C73": 1.16, "sum over the ligands": 0.01}, "moments_muB": {"cell": 120.0, "Mn10": 4.58, "sizes on the other Mn": "4.61 to 4.63"}, "gap_eV": {"r²SCAN+rVV10": 2.5, "HSE06-D3(BJ)": 4.17}, "dipole_e_Å": 0.2}, {"state": "the surface with 2 CO on its Mn atom", "formula": "Mn₂₄C₂O₂Cl₄₈", "other_starts_relaxed_by_dft_lie_higher_by_eV": [0.1], "bonded_neighbours_Å": {"Mn10": "C73 2.28, C75 2.30, Cl62 2.47, Cl60 2.52, Cl59 2.53, Cl28 2.58"}, "bonds_that_tie_it_to_the_surface_Å": {"Mn10": [2.47, 2.52, 2.53, 2.58]}, "ligands'_bonds_to_metal_atoms_Å": ["CO: C73–Mn10 2.28", "CO: C75–Mn10 2.30"], "rise_from_its_starting_place_Å": 0.35, "bader_charges_e": {"Mn10": 1.45, "C73": 1.12, "C75": 1.15, "sum over the ligands": -0.04}, "moments_muB": {"cell": 120.0, "Mn10": 4.54, "sizes on the other Mn": "4.60 to 4.63"}, "gap_eV": {"r²SCAN+rVV10": 2.08, "HSE06-D3(BJ)": 3.68}, "band_edges_from_the_vacuum_eV": {"r²SCAN+rVV10": {"highest_filled": -6.26, "lowest_empty": -4.18}, "HSE06-D3(BJ)": {"highest_filled": -7.16, "lowest_empty": -3.49}}, "dipole_e_Å": -0.11, "positions_Å": "Mn10 13.00 0.03 14.15; Cl28 13.05 0.08 11.58; Cl59 15.49 -0.35 13.97; Cl60 12.30 -2.39 13.97; Cl62 10.59 0.48 14.44; C73 13.21 2.30 14.04; O74 13.19 3.41 13.86; C75 13.28 -0.26 16.42; O76 13.33 -0.55 17.50"}, {"state": "CO", "formula": "CO", "bader_charges_e": {"C1": 1.21}}, {"state": "the surface without its Mn atom and 2 Cl", "formula": "Mn₂₃Cl₄₆", "bonded_neighbours_Å": {"Cl27": "Mn22 2.41, Mn23 2.41", "Cl58": "Mn21 2.30, Mn22 2.53", "Cl59": "Mn14 2.30, Mn23 2.53", "Mn22": "Cl27 2.41, Cl58 2.53, Cl52 2.53, Cl57 2.61, Cl48 2.61, Cl46 2.66", "Mn23": "Cl27 2.41, Cl59 2.53, Cl52 2.53, Cl44 2.61, Cl55 2.61, Cl50 2.66", "Mn21": "Cl58 2.30, Cl63 2.35, Cl57 2.43, Cl56 2.44", "Mn14": "Cl59 2.30, Cl60 2.35, Cl44 2.43, Cl45 2.44"}, "moments_muB": {"cell": 115.0, "sizes on the other Mn": "4.60 to 4.63"}, "gap_eV": {"r²SCAN+rVV10": 2.47, "HSE06-D3(BJ)": 4.17}, "dipole_e_Å": 0.17, "positions_Å": "Mn14 9.83 -2.12 13.86; Mn21 16.43 2.19 13.86; Mn22 15.44 -0.28 11.58; Mn23 12.49 -2.21 11.58; Cl27 13.07 0.13 11.41; Cl58 15.49 0.10 14.08; Cl59 12.12 -2.10 14.08"}, {"state": "MnCl₂(CO)₂", "formula": "MnC₂O₂Cl₂", "other_starts_relaxed_by_dft_lie_higher_by_eV": [0.04], "bonded_neighbours_Å": {"Mn1": "C4 2.20, C6 2.20, Cl2 2.21, Cl3 2.21"}, "bader_charges_e": {"Mn1": 1.37, "Cl2": -0.66, "Cl3": -0.66, "C4": 1.12, "C6": 1.12}, "moments_muB": {"molecule": 5.0, "Mn1": 4.34, "Cl2": 0.19, "Cl3": 0.19}, "homo_lumo_gap_eV": {"r²SCAN+rVV10": 1.66, "HSE06-D3(BJ)": 3.12}, "positions_Å": "Mn1 7.89 7.99 8.20; Cl2 6.41 7.62 6.60; Cl3 8.63 9.75 9.32; C4 9.75 7.28 7.27; O5 10.66 7.18 6.63; C6 7.08 6.74 9.81; O7 6.44 6.32 10.64"}, {"state": "MnCl₂", "formula": "MnCl₂", "bonded_neighbours_Å": {"Mn1": "Cl2 2.16, Cl3 2.16"}, "bader_charges_e": {"Mn1": 1.31, "Cl3": -0.66}, "moments_muB": {"molecule": 5.0, "Mn1": 4.75, "Cl2": 0.13, "Cl3": 0.13}}]}, "run_times": ["r²SCAN+rVV10 relaxation in our DFT code, with the learned potential PET-MAD choosing the steps, 6 runs (69 to 76 atoms): 179 to 773 s each on 16 vCPUs (AMD EPYC, Intel Xeon).", "r²SCAN+rVV10 single point in our DFT code, with a search for lower electronic states, 6 runs (69 to 76 atoms): 123 to 806 s each on 16 vCPUs (AMD EPYC, Intel Xeon, Intel Xeon 6975P-C).", "search for low forms with the learned potential PET-MAD and D3(BJ), 7 runs (69 to 76 atoms): 467 to 1,474 s each on 16 vCPUs (AMD EPYC, Intel Xeon).", "search for low forms with the learned potential PET-MAD and D3(BJ) (72 atoms): 858 s on 32 vCPUs (AMD EPYC).", "rev-vdW-DF2 single point in our DFT code, with a search for lower electronic states, 5 runs (69 to 76 atoms): 45 to 291 s each on 16 vCPUs (AMD EPYC, Intel Xeon).", "RPBE single point in our DFT code, with a search for lower electronic states, 5 runs (69 to 76 atoms): 33 to 203 s each on 16 vCPUs (AMD EPYC, Intel Xeon).", "HSE06-D3(BJ) single point in our DFT code, with a search for lower electronic states, 3 runs (69 to 72 atoms): 20 to 24 s each on one H200.", "ωB97M-V single point in our DFT code, with a search for lower electronic states, 2 runs (69 to 72 atoms): 53 to 66 s each on one H200.", "anneals by molecular dynamics, and relaxations with a learned potential, and not DFT, 4 runs (69 to 76 atoms): 101 to 133 s each on one shared H100.", "HSE06-D3(BJ) single point in our DFT code, with a search for lower electronic states, 2 runs (74 to 76 atoms): 408 to 837 s each on 16 vCPUs (AMD EPYC 9R45, Intel Xeon 6975P-C).", "ωB97M-V single point in our DFT code, with a search for lower electronic states, 2 runs (74 to 76 atoms): 2,439 to 2,891 s each on 16 vCPUs (AMD EPYC, Intel Xeon 6975P-C).", "search for a molecule's low forms with the learned potential OrbMol-v2, 3 runs (3 to 7 atoms): 7 to 34 s each on 8 vCPUs (AMD EPYC, Intel Xeon).", "r²SCAN+rVV10 relaxation of a molecule in our DFT code, with the learned potential OrbMol-v2 choosing the steps, 4 runs (2 to 7 atoms): 11 to 501 s each on 16 vCPUs (AMD EPYC, Intel Xeon).", "r²SCAN+rVV10 single point of a molecule in our DFT code, with a search for lower electronic states, 2 runs (2 to 3 atoms): 36 to 61 s each on 8 vCPUs (AMD EPYC).", "rev-vdW-DF2 single point of a molecule in our DFT code, with a search for lower electronic states, 2 runs (2 to 3 atoms): 18 to 35 s each on 8 vCPUs (AMD EPYC).", "RPBE single point of a molecule in our DFT code, with a search for lower electronic states, 2 runs (2 to 3 atoms): 11 to 20 s each on 8 vCPUs (AMD EPYC).", "HSE06-D3(BJ) single point of a molecule in our DFT code, with a search for lower electronic states (2 atoms): 18 s on 8 vCPUs (AMD EPYC).", "ωB97M-V single point of a molecule in our DFT code, with a search for lower electronic states (2 atoms): 92 s on 8 vCPUs (AMD EPYC).", "ωB97M-V single point in our DFT code, with a search for lower electronic states (69 atoms): 72 s on one H100.", "r²SCAN+rVV10 single point of a molecule in our DFT code, with a search for lower electronic states, 2 runs (7 atoms): 70 to 104 s each on 16 vCPUs (AMD EPYC).", "rev-vdW-DF2 single point of a molecule in our DFT code, with a search for lower electronic states (7 atoms): 46 s on 16 vCPUs (Intel Xeon 6975P-C).", "RPBE single point of a molecule in our DFT code, with a search for lower electronic states (7 atoms): 35 s on 16 vCPUs (Intel Xeon).", "HSE06-D3(BJ) single point of a molecule in our DFT code, with a search for lower electronic states (7 atoms): 43 s on 16 vCPUs (AMD EPYC 9R45).", "ωB97M-V single point of a molecule in our DFT code, with a search for lower electronic states (7 atoms): 129 s on 16 vCPUs (AMD EPYC 9R45).", "HSE06-D3(BJ) single point of a molecule in our DFT code, with a search for lower electronic states (3 atoms): 15 s on one H200.", "ωB97M-V single point of a molecule in our DFT code, with a search for lower electronic states (3 atoms): 23 s on one H200.", "r²SCAN+rVV10 single point of the bulk crystal in our DFT code, with a search for lower electronic states (3 atoms): 7 s on 16 vCPUs (AMD EPYC).", "rev-vdW-DF2 single point of the bulk crystal in our DFT code, with a search for lower electronic states (3 atoms): 6 s on 16 vCPUs (AMD EPYC).", "RPBE single point of the bulk crystal in our DFT code, with a search for lower electronic states (3 atoms): 6 s on 16 vCPUs (AMD EPYC).", "HSE06-D3(BJ) single point of the bulk crystal in our DFT code, with a search for lower electronic states (3 atoms): 14 s on one H100.", "ωB97M-V single point of the bulk crystal in our DFT code, with a search for lower electronic states (3 atoms): 23 s on one H200."]}